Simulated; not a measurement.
{"formula": "RbHfH2Cl8", "space_group": "P-1", "property": "effective masses", "method": {"name": "r²SCAN+rVV10 without spin–orbit coupling or phonons, as the bare bands' conductivity masses, averaged over each edge's carriers at 300 K", "program": "The DFT code and BoltzTraP2 26.3.1"}, "notes": ["A carrier's mass is the harmonic mean over directions.", "The distance to the next band is the least at one k-point, among the states within 0.1 eV of the edge.", "A density-of-states mass is that of one band with both spins which would hold as many carriers.", "The moments are held in their order, which a real crystal may have lost at 300 K. Another order, even of nearly the same energy, can halve or double a heavy mass.", "Values are capped at 50 mₑ. A heavier mass is only rough, and the interpolation's noise can make it far too light.", "Coordinates of k are in the reciprocal axes of the conventional cell.", "The remaining notes are on the crystal's structure and ground state.", "Where the moments lie on non-metals, the gap in r²SCAN+rVV10 can be far narrower than a hybrid functional's.", "r²SCAN+rVV10 can choose the wrong magnetic order, or give one to a crystal that really has none."], "caution": "Some of these results are doubtful; see the notes after them.", "structure": {"cell": {"a": 6.201, "b": 7.184, "c": 8.762, "alpha": 67.75, "beta": 68.75, "gamma": 72.67}, "sites": [["Rb", "1a", 0, 0, 0], ["Hf", "1g", 0, 0.5, 0.5], ["H", "2i", 0.3175, 0.0702, 0.3306], ["Cl", "2i", 0.2441, 0.5472, 0.2077], ["Cl", "2i", 0.175, 0.1354, 0.5691], ["Cl", "2i", 0.2953, 0.5676, 0.5966], ["Cl", "2i", 0.3998, 0.0301, 0.1837]], "relaxed_in": "r²SCAN+rVV10", "starting_structure": "a calculated one from the Alexandria database"}, "values": {"electron_mass_mₑ": 15, "electron_masses_by_direction_mₑ": {"along a": 6.2, "at 17° from b": 28, "normal to the ab plane": "over 50"}, "electron_mass_within_layers_mₑ": 12, "electron_density_of_states_mass_mₑ": 7.9, "effective_density_of_conduction_states_at_300_K_per_cm3": 5.5e+20, "conduction_bottom_at": "zone-boundary point k = (0.5, 0.5, 0.5)", "distance_to_the_next_conduction_band_of_its_spin_eV": 3.56, "distance_to_the_conduction_bottom_of_the_other_spin_eV": 3.57, "hole_mass_mₑ": 11, "hole_masses_by_direction_mₑ": {"at 17° from a": 5.2, "at 16° from the normal to the ac plane": 18, "at 14° from c": 45}, "hole_mass_within_layers_mₑ": 8.7, "hole_density_of_states_mass_mₑ": 7.4, "effective_density_of_valence_states_at_300_K_per_cm3": 5.1e+20, "valence_top_at": "Γ", "distance_to_the_next_valence_band_of_its_spin_eV": 0.09, "distance_to_the_valence_top_of_the_other_spin_eV": 0.1}, "ground_state": {"method": "r²SCAN+rVV10", "program": "dft", "energy_above_hull_meV_per_atom": 92, "magnetic_order": "ferromagnetic", "kind_of_order_is_decided_in_this_method": false}, "notes_on_the_results": {"notes": ["Electrons, whose edge lies at the zone-boundary point k = (0.5, 0.5, 0.5): 6.19 mₑ along a, 27.6 at 17° from b and 320 normal to the ab plane, with a harmonic mean of 14.9. Within the layers the mass runs from 6.19 mₑ along a to 92 at 7° from [01−1], with a harmonic mean of 11.6, or 11.0 with the heavier counted as 50. Their density-of-states mass, that of one band with both spins which would hold as many carriers as all their valleys do, is 7.88 mₑ. At the edge's own wavevector, the next band of its spin lies 3.71 eV higher. Among the states within 0.1 eV of the edge, that vertical distance falls to about 3.56 eV. The other spin's edge lies about 3.57 eV higher.", "The gap of these bands, 0.98 eV, is well under HSE06's, 1.85, so their edges may be other states than the real ones, or have other shapes.", "The remaining notes are on the crystal's structure and ground state.", "The crystal's relaxation moved far from the starting structure.", "The magnetic order is undecided, since the lowest states are too close to rank with confidence."], "on_the_method": {"known_error": "We have no test on magnets or on bands as narrow as its electrons' and holes', whose masses depend strongly on the functional, and whose real carriers often hop as small polarons."}}, "run_times": {"this_property": ["r²SCAN+rVV10 single point with band energies, 5 runs (12 atoms, 144 k-points, spin-polarised): from 23 s (bands at 1 k-point) to 62 s (bands at 320 k-points) on 16 vCPUs (Intel Xeon), summing to 3.6 min.", "BoltzTraP2, band interpolation and Boltzmann transport (12 atoms, 11 bands, 371 irreducible k-points): 6 s on 4 vCPUs (AMD EPYC).", "Together these used 58 vCPU-minutes."]}}